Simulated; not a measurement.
{"formula": "Rb3Sb2Br9", "space_group": "P-3m1", "property": "relaxed structure and ground state", "method": {"name": "optB88-vdW", "program": "VASP 6.6.1", "in_general": "The crystal is relaxed with density functional theory in VASP, a plane-wave PAW code, using optB88-vdW, a nonlocal van der Waals functional, with spin. DFT starts from a learned potential's guess (PET-MAD or PET-OMat) where that lies near the starting structure, and from the starting structure too where the guess goes far. A few collinear magnetic orders are tried wherever a moment survives, and the relaxation keeps the starting symmetry unless such an order lowers it. All this is at 0 K, for perfectly ordered crystals, without zero-point energy, spin–orbit coupling or a Hubbard U. VASP gives the energies, forces and stresses, and our own optimiser moves the atoms and the cell, with the stress corrected for the finite cutoff."}, "values": {"volume_Å3_per_atom": 36.11, "density_g_per_cm3": 4.0, "formation_energy_eV_per_atom": -1.188, "band_gap_eV": 1.79, "least_direct_gap_eV": 1.81, "magnetic_order": "none"}, "structure": {"cell": {"a": 7.774, "c": 9.661}, "sites": [["Rb", "1a", 0, 0, 0], ["Rb", "2d", "1/3", "2/3", 0.3327], ["Sb", "2d", "1/3", "2/3", 0.806], ["Br", "3e", 0.5, 0, 0], ["Br", "6i", 0.1642, 0.8358, 0.6576]], "relaxed_in": "optB88-vdW", "starting_structure": "a calculated one from the Materials Project", "before_relaxation": {"space_group": "P-3m1", "cell": {"a": 7.853, "c": 9.705}, "sites": [["Rb", "1a", 0, 0, 0], ["Rb", "2d", "1/3", "2/3", 0.3326], ["Sb", "2d", "1/3", "2/3", 0.8093], ["Br", "3e", 0.5, 0, 0], ["Br", "6i", 0.1687, 0.8313, 0.6597]]}}, "notes_on_the_results": {"notes": ["Relaxed Rb₃Sb₂Br₉: space group P-3m1, 14 atoms in the primitive cell, 36.11 Å³ per atom, 4.00 g/cm³", "Neighbours: Rb1 has 12 Br (6 at 3.89 and 6 at 3.98 Å) [RbBr₁₂ cuboctahedron]. Rb2 has 12 Br (3 at 3.88, 6 at 3.89 and 3 at 3.92 Å) [RbBr₁₂ cuboctahedron]. Sb has 6 Br (3 at 2.69 and 3 at 2.92 Å) [SbBr₆ octahedron, angles 83 to 94°]. Br1 has 2 Sb at 2.92 Å (180° apart) and 4 Rb (2 at 3.89 and 2 at 3.92 Å). Br2 has 1 Sb at 2.69 Å and 4 Rb (1 at 3.88, 2 at 3.89 and 1 at 3.98 Å).", "Formation energy: −1.188 eV per atom, from bcc Rb (space group Im-3m), rhombohedral Sb (space group R-3m) and solid Br₂ (space group Cmce).", "Magnetism: no moments survive from a start with parallel spins.", "Band gap (optB88-vdW): 1.79 eV, indirect, from a point near k = (0.08, 0.08, 0) to Γ. At their nearest, the two edges' k-points lie 0.13 Å⁻¹ apart. The least direct gap is 1.81 eV, at Γ. Here k is in the reciprocal axes of the conventional cell."]}, "run_times": {"this_calculation": ["VASP, optB88-vdW single point (14 atoms, 18 k-points, spin-polarised, light settings): 90 s on 16 vCPUs (Intel Xeon).", "The learned potential PET-OMat, finite-difference Hessian to precondition DFT's relaxation, 2 runs (14 atoms): 9 to 11 s each on 4 vCPUs (AMD EPYC).", "VASP, optB88-vdW relaxation, 2 runs (14 atoms): 3.7 min (48 k-points, 3 steps) and 7.3 min (18 k-points, 6 steps) on 16 vCPUs (AMD EPYC).", "VASP, optB88-vdW single point with band energies (14 atoms, 18 k-points, bands at 83 k-points): 8.3 min on 16 vCPUs (AMD EPYC).", "Together these used 5.6 vCPU-hours."]}}